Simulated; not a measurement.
{"formula": "Ca6Ni5O15", "space_group": "P2_1", "property": "a calculation that gave no result", "of": {"calculation": "a slab", "settings": {"faces": 3, "most_electrons": 3000, "hybrid_electrons": 1650, "states": true, "thickness": 12, "hybrid": true}, "face": "(0 1 1)", "cut": "2 of 2"}, "method": {"name": "a slab, for the crystal as relaxed in r²SCAN+U (U = 2.4 eV on Ni)", "program": "dft"}, "notes": ["The remaining notes are on the crystal's structure and ground state.", "In our tests on oxides, the gap in r²SCAN with a U missed measured ones by 0.5 eV on average, and was about as often too wide as too narrow.", "r²SCAN+U can choose the wrong magnetic order, or give one to a crystal that really has none.", "With a U, an order of the d orbitals can distort a crystal far more than it really does."], "caution": "The crystal's structure or ground state is in some doubt; see the notes after the results.", "structure": {"cell": {"a": 6.655, "b": 9.138, "c": 9.783, "beta": 95.17}, "sites": [["Ca", "2a", 0.001, 0, 0.2449], ["Ca", "2a", 0.1857, 0.3003, 0.099], ["Ca", "2a", 0.1928, 0.8047, 0.5918], ["Ca", "2a", 0.3554, 0.969, 0.9243], ["Ca", "2a", 0.3571, 0.475, 0.4283], ["Ca", "2a", 0.4953, 0.3386, 0.7556], ["Ni", "2a", 0.0004, 0.6485, 0.2513], ["Ni", "2a", 0.1976, 0.6427, 0.0511], ["Ni", "2a", 0.2028, 0.1513, 0.5512], ["Ni", "2a", 0.3989, 0.1534, 0.3499], ["Ni", "2a", 0.4034, 0.6446, 0.8533], ["O", "2a", 0.0738, 0.6216, 0.4395], ["O", "2a", 0.0766, 0.1215, 0.9356], ["O", "2a", 0.1517, 0.249, 0.3805], ["O", "2a", 0.1531, 0.7393, 0.8777], ["O", "2a", 0.1581, 0.2952, 0.679], ["O", "2a", 0.1644, 0.7903, 0.18], ["O", "2a", 0.2101, 0.5282, 0.2076], ["O", "2a", 0.2167, 0.0318, 0.7055], ["O", "2a", 0.2606, 0.4771, 0.9466], ["O", "2a", 0.2785, 0.9949, 0.4393], ["O", "2a", 0.3405, 0.0615, 0.1566], ["O", "2a", 0.3402, 0.5704, 0.6726], ["O", "2a", 0.4676, 0.7027, 0.0377], ["O", "2a", 0.473, 0.2139, 0.55], ["O", "2a", 0.4928, 0.3166, 0.2603]], "relaxed_in": "r²SCAN+U (U = 2.4 eV on Ni)", "starting_structure": "a guess, made by putting other elements into another crystal's structure, and relaxing or resizing it with learned potentials"}, "ground_state": {"method": "r²SCAN+U", "program": "dft", "energy_above_hull_meV_per_atom": 30, "magnetic_order": "antiferromagnetic", "kind_of_order_is_decided_in_this_method": false}, "notes_on_the_results": {"notes": ["The slab of (0 1 1) gave no values. A run needed more time or memory than it was given.", "The remaining notes are on the crystal's structure and ground state.", "The crystal's relaxation began in space group R32 with 26 atoms in the primitive cell, and didn't keep that symmetry.", "Against the structure on which the magnetic orders were first compared, the lowest one's relaxation shifts atoms by up to 0.12 Å."]}, "run_times": {"this_calculation": ["The learned potential PET-OMat, first guess at the structure, which DFT may not use (52 atoms): 14 s on 4 vCPUs (AMD EPYC).", "The learned potential PET-OMat, screening and relaxations of candidate slabs, 6 runs: from 7 s (at most 96 atoms) to 11 min (at most 200 atoms, 12 faces) on 16 vCPUs, summing to 16 min.", "r²SCAN+U single point, 15 runs (spin-polarised): from 64 s (52 atoms, 36 k-points) to 16 min (156 atoms, 8 k-points, cell with vacuum) on 16 vCPUs (AMD EPYC), summing to 91 min.", "r²SCAN+U single point, 2 runs (spin-polarised): 9.1 min (52 atoms, 450 k-points) and 63 min (156 atoms, 45 k-points, cell with vacuum) on 32 vCPUs (Intel Xeon).", "r²SCAN+U relaxation in a fixed cell, 10 runs (spin-polarised): from 2.1 min (52 atoms, 32 k-points, 6 steps) to 23 min (156 atoms, 8 k-points, cell with vacuum, 15 steps) on 16 vCPUs (AMD EPYC), summing to 92 min.", "r²SCAN+U single point with band energies, 3 runs (spin-polarised): from 37 s (52 atoms, 16 k-points, bands at 1 k-point) to 21 min (156 atoms, 15 k-points, bands at 17 k-points, cell with vacuum) on 16 vCPUs (AMD EPYC), summing to 40 min.", "HSE06 single point with band energies (52 atoms, 16 k-points, bands at 4 k-points, spin-polarised): 2.7 min on 32 vCPUs (AMD EPYC).", "HSE06 single point, unfinished (104 atoms, 6 k-points, spin-polarised, cell with vacuum): 20 h on 32 vCPUs (AMD EPYC).", "r²SCAN+U single point, out of memory (156 atoms, 45 k-points, spin-polarised, cell with vacuum): 93 s on 32 vCPUs (Intel Xeon).", "Together these used 744 vCPU-hours."]}}